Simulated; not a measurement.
{"film": "Mo", "face": "Mo(111)", "precursor": "Mo(N(CH3)2)4", "co_reactants": ["CH3OH"], "about": "A calculated cycle of thermal atomic layer deposition (ALD), in growth on one face of the film itself, so it says nothing of nucleation on another material. Its values are calculated, and use a measurement only where they say so. The precursor and the process may never have been tried, and volatility wasn't calculated. * marks an adsorbed species, (g) a gas and (s) a solid. Formulas show which atoms are joined, and no multiple bonds.", "caveat": "In rev-vdW-DF2's tests of this slab with Cl, CO and an adatom, a finer k-mesh than the energies' moved an energy of adsorption by up to 0.03 eV (1.5%), a wider cell (where the site was the same) by 0.010 eV (0.6%), and more held layers by 0.06 eV (3.7%), where the percentages are of those energies' mean size.", "series": ["Thermal ALD on Mo(111) with CH3OH, in which the metal's precursor changes", "Thermal ALD on Mo(111) from Mo(N(CH3)2)4, in which the co-reactant changes", "Thermal ALD from Mo(N(CH3)2)4 and CH3OH, in which the film or its face changes"], "conditions": "Mo(N(CH3)2)4 at 10 Pa for 2 s, then CH3OH at 100 Pa for 10 s, each followed by 5 s in vacuum.", "method": {"slab": "The slab was cut from the crystal at rev-vdW-DF2's lattice (a = 3.149 Å), and is 9.7 Å thick, with its lowest 50% of atoms held. In rev-vdW-DF2 its surface energy is 8% above that of the lowest face that was tried, (110).", "dft": "Plane-wave PAW DFT in our DFT code. Each adsorbed fragment and each step was calculated alone on a slab about 11 to 14 Å wide. Learned potentials proposed poses and paths, and rev-vdW-DF2 gave the structures and the adsorbates' harmonic vibrations. r²SCAN+rVV10, optB88-vdW and RPBE are single points on those. optB88-vdW is close kin to rev-vdW-DF2, so their agreement shows little. RPBE has no dispersion, and can leave a molecule unbound on those structures, which acts as a false barrier to its landing, so its kinetics means little for bulky precursors.", "network": "The steps were listed by rule: the loss of each ligand, the scissions of small fragments, chosen transfers of H and of ligands, and the ways to volatile products. A step outside that list may be faster. A metal complex or silane that any of our cycles doses is taken only in the pose in which it lands, even where a step makes it on the face. Some have a form that is lower by 0.2 to about 2 eV, so such a step can be far too slow. A larger ligand breaks down only by the one or two routes that a rough search with the learned potential PET-MAD found easiest, and takes H in one order. That choice matters: for one Ru precursor, adding other cycles' carbon fragments cut the growth 7 to 600 times, and the precursor's own deposition thousands of times.", "rates": "Harmonic transition-state theory, on the adsorbates' own modes less a saddle's lowest, with those under 50 cm⁻¹ raised to that, and ideal gases with their full entropy. There's no tunnelling, and equivalent paths count once. Diffusion and a molecule's landing in its adsorbed state are assumed to have no barrier. An atom joins or leaves a solid, with no barrier, as a bare adatom. On a flat face a lone one usually lies well above the solid, so the last ligand may leave more easily at a real step or island. A metal atom can also do so with one of the face's O, as at a kink, and in a further run with one halogen. Either can give etching, which may or may not be real. Where DFT's layers of a compound film's own elements, or of Al or Zn, gather into islands, atoms also pass straight between those and the solids, which can speed etching as well as growth, though a step's values are a lone adatom's. Other atoms first have to leave theirs.", "simulation": "Our own mean-field rate equations, with 15 sites a nm² and nothing fitted to measurements, ran from the clean face for up to 100 cycles. Residues can go on building up for thousands, so even a growth that isn't marked as still changing may later fall, or stop. By-products never return, one with a metal, Si or B but no C or H leaves no faster than its vapour pressure in that functional allows (where it isn't also a reactant, and the calculated solids and 100 Pa of O2 can make it up; RPBE's is often many powers of ten above the others', and can give false etching), and the face keeps its structure. In a cycle, residues stay on top and block the face, and a solid that their chemical potentials favour is only noted. The precursor was also run by itself, on the steps that all its cycles on this face share, and once more with its metal's carbides, nitrides, oxides and phosphides free to grow and one atomic layer of the film within reach. Any carbon of its own can also become graphite, with no barrier, in a third such run, and in no other. In those three its own O, and its N except on a nitride, are crowded as its other fragments are. No other solid has a surface of its own, so the model can miss the growth of an oxide that ends a real window. The cycles ended sooner only where they repeated exactly, or were very slow to integrate. Any others are marked as still changing if their deposit varied by over 5% plus 0.005 atoms a nm² in the last 30, unless they swing. A swing's mean can depend on the time steps. Bare foreign adatoms that are under 1e-20 a site name no solid, unless the face also holds islands of them, or bare carbon chains.", "crowding": "A fragment's binding weakens as in DFT's layers of it, or of one with the same two or more atoms other than H, and steeply beyond the densest, which a small cell can make too sharp for a large ligand. Any other, and NH3, is raised by the layer's spreading pressure times its van der Waals footprint, and if it's volatile by at most its binding. Any attraction in DFT's layers is left out, unless single atoms gather into islands. A gas with a calculated vapour pressure counts as volatile above 1e-4 Pa, a sharp switch that can itself start or stop the growth. Only this cycle's own layers lend their curves, so another cycle on this face may crowd the same fragment differently. A molecule that may lie on top of the layer takes almost no room, so one that evaporates slowly can pile up past a layer. A metal complex's saddle is raised as its reactants are, and any other by the mean of its two sides. There are no hydrogen bonds between unlike species, so NH3 and H2O are hindered too much. In 5678 of our rev-vdW-DF2 calculations of a fragment or a saddle in a layer of another, made after this rule was chosen, the mean rise was 0.52 eV, and 0.80 eV by this rule, whose mean error was 0.50 eV (77% of the rises' mean size). 40% of those layers were of O, CO, Cl or F, and 75% on pure metals. A full layer can jam, since a step's products need their whole size in it, which can give a false lack of growth. Growth can be very sensitive to those sizes: making one residue 7% smaller cut one cycle's a hundredfold, and giving fragments that differ only in H their own sizes, in place of one, moved some onsets by over 200 K, in several functionals alike. The model also assumes that H crowds only H, that bare metal atoms crowd only each other, that a co-reactant's own O, N, halogen, Si, B, Al or Zn species crowd only each other (but for O beside a halide or oxide precursor), and that all the rest crowd each other. In DFT's layers those groups do crowd each other. The assumption stands in for a real layer's defects and for reactions on top of it, so the groups' amounts can add up to more than a real face holds. One further run has a single group. Where a layer was calculated in two cells, and its lone fragment binds more strongly in the wider one than in the narrower, that gain is left out, as is any smaller repulsion."}, "checks_against_measurements": ["This model missed our pass mark against published processes (70% of each outcome right, and temperatures within 50 K, better than guessing their median and 75% in order). So did an earlier version, whose cases guided its changes. It ran at its own doses, on flat faces, and is fitted to no case, but wasn't built blind to any. Growth counted, self-limited or not, at any temperature that the paper tried, unless one foreign solid stayed favoured. The figures are rev-vdW-DF2's. Its new cases are too few for a pass. Of 6 processes that grew the metal, it grew it in 3, but all of those are just old cases with one more dose. In 6 that grew an oxide or a nitride, it grew no metal, but nothing else either. For 7 precursors, its temperatures of decomposition were a mean 219 K from the published ones (42% of the absolute temperature; +162 K with its sign), or 120 K (23%; +40 K) if their carbon can become graphite, against 85 K for guessing their median. Many of the published ones are only upper bounds, and one is disputed. On the old cases, which are no test of the changes, it grew the metal in 19 of the 24 that did (RPBE in 4, and rev-vdW-DF2 in 2 if every adsorbate crowds every other), and wrongly in 3 of the 11 that didn't. It was off by 78 K (16%; +58 K) in 18 lowest reported temperatures of growth, against 47 K for guessing, and by 267 K (50%; +255 K) in 8 of decomposition, or 126 K (24%; +37 K) with graphite, against 86 K. Temperatures outside 50 to 650 °C count as those ends, and without graphite 9 of the 15 precursors didn't decompose below 650 °C. Most of the processes that grew the metal burn the ligands of Ru, Rh or Ir, and none confirms the model's growth from a chloride, or of a silicide or an aluminide.", "The model also missed our pass mark on published processes for Co, Cu, Ni, Pt, W and four nitrides, with no silicide or aluminide among them. They were listed beforehand, but the model was then changed after runs on closely related cycles, and a few weren't calculated. In rev-vdW-DF2 it grew the metal in 13 of 15 that did (7 if every adsorbate crowds every other, and 4 in RPBE), though two of those were only a Cu precursor's own decomposition. The count stayed at 13 until more of nitrogen's steps were added, which made it 14, but that came after these results had been seen, so the gain is no test. It grew the metal in just 2 of 12 more that had been set aside as poorer tests. It grew a conducting nitride in 2 of 10 that did, and only from 450 °C. Of 28 that gave an oxide, another nitride or nothing, it wrongly grew the conductor in 11 (4 with that crowding), and nothing in 14. With O₂ or O₃ as the only co-reactant, all 12 processes of Co, Cu, Ni and W really gave oxides, but it gave the metal in 7. It was off by a mean 122 K (23% of the absolute temperature; +89 K with its sign) in 11 lowest reported temperatures of growth, most of all on the nitrides, against 79 K for guessing their median. In 11 temperatures of decomposition, many only bounds and none on Cu or Ni, it was off by 264 K (51%; +264 K), or 135 K (26%; +84 K) with graphite, against 66 K. Those figures count as 650 °C the 2 that didn't grow below that, and the 7 that didn't decompose (1 with graphite).", "Against the tabulated enthalpies of 26 whole reactions of 12 precursors (halides, carbonyls and RuO₄), for each molecule of precursor, the mean absolute error was 1.57 eV (47% of the mean size) in rev-vdW-DF2, 1.59 (47%) in r²SCAN+rVV10, 1.94 (57%) in optB88-vdW and 1.76 (52%) in RPBE. Every one was too far uphill in every method, so the methods' spread doesn't show this error. VASP repeated three of them in all but RPBE, and was a further 0.05 to 0.36 eV uphill (2% to 13% of the error). In rev-vdW-DF2, 93 differences between them of over 0.3 eV (5.1 on average) were 15% off, and 95% had the right sign. So rev-vdW-DF2 missed our pass mark (0.5 eV and 15%). For 3 that burn two precursors' ligands, the mean absolute error was 5.53 eV (8.9% of the mean size) in rev-vdW-DF2, 4.46 (7.1%) in r²SCAN+rVV10, 5.67 (9.1%) in optB88-vdW and 4.88 (7.8%) in RPBE. So rev-vdW-DF2 missed our pass mark (the same).", "Against 15 barriers of small molecules on Ru, Rh, Ir and NiAl, derived from measurements (three are those of functionals that match molecular beams, one of them RPBE), the mean absolute error was 0.41 eV (46% of the mean size) in rev-vdW-DF2, 0.50 (55%) in r²SCAN+rVV10, 0.35 (39%) in optB88-vdW and 0.16 (18%) in RPBE. On average rev-vdW-DF2 put the 7 from the gas 0.56 eV (77%) too low, the 5 splittings on the surface 0.29 eV (31%) too low and the 3 recombinations 0.28 eV (22%) too high. In rev-vdW-DF2, 29 differences between them of over 0.2 eV (0.87 on average) were 58% off, and 86% had the right sign. So rev-vdW-DF2 missed our pass mark (0.2 eV and 25%, with differences under 50% off and 85% right in sign). RPBE met it. Trends between faces are barely tested. No measured case had a halogen, a precursor or a large ligand, or was on Mo or a silicide.", "Against 9 binding energies of H, O and small molecules on Ru, Rh and Ir, derived from measurements, the mean absolute error was 0.33 eV (29% of the mean size) in rev-vdW-DF2, 0.49 (43%) in r²SCAN+rVV10, 0.33 (29%) in optB88-vdW and 0.29 (25%) in RPBE. In rev-vdW-DF2, all of them were too strong. RPBE's error is mostly that of NH₃ and two alkanes, which it binds too weakly or not at all. In rev-vdW-DF2, 7 differences between them of over 0.2 eV (0.61 on average) were 25% off, and 100% had the right sign. So rev-vdW-DF2 missed our pass mark (0.2 eV and 25%, with differences under 50% off and 85% right in sign). Trends between faces are barely tested. No measured case had a halogen, a precursor or a large ligand, or was on Mo or a compound."], "this_network": {"fragments": 65, "steps": {"with a saddle": 111, "dropped, since a fragment of theirs falls apart by itself": 1, "left out for want of a value": 1}, "layers": 17, "left_out": ["Mo(N(CH3)2)4* + H* → Mo(N(CH3)2)3* + HN(CH3)2*"]}, "how_steps_are_given": "Each functional's list is the reaction energy and the barrier (electronic, in eV), and log10 of the rate constant per second at 200, 300 and 400 °C. All are for the bare face, and count from reactants that lie apart, so crowding changes them. A rate is the constant times each reactant's coverage, and a landing's is for one site at its dose's pressure. The bonds and the prefactor are rev-vdW-DF2's, and the prefactor goes with the electronic barrier at 300 °C. The lists of fastest steps rank only scissions, chosen transfers and desorption, and not additions or most other reverse steps, which may be faster.", "cycle": {"simulation": "rev-vdW-DF2's at 400 °C", "outcome": "no growth of Mo, with solid C favoured", "route": "A closed route for one unit of film, which doesn't run at any useful rate. It's pieced together from the commonest steps in any of that simulation's cycles, with a preference for taking up a co-reactant and for ordinary by-products.", "net": {"reaction": "Mo(N(CH3)2)4(g) + 4 CH3OH(g) → Mo(s) + 4 HCN(g) + 4 CO(g) + 12 H2(g) + 4 CH3(g)", "electronic energy, and free energy at 200, 300 and 400 °C with each gas at 1 bar, in eV": {"rev-vdW-DF2": [19.79, 3.84, 1.23, -1.4], "r²SCAN+rVV10": [20.65, 4.7, 2.1, -0.54], "optB88-vdW": [19.13, 3.18, 0.57, -2.06], "RPBE": [17.08, 1.13, -1.48, -4.11]}, "agreement": "The functionals disagree on the sign at 300 °C, where they differ by up to 3.58 eV, or 266% of its mean size.", "by_other_methods": {"about": "Enthalpy at 298 K, partly from measurement. The gases and the solid's free atoms are in each method, in Gaussians, with rev-vdW-DF2's vibrations. The atoms condense by their elements' measured enthalpies of sublimation (CRC Handbook, 2000), and a compound forms from its elements in rev-vdW-DF2. It has no spin–orbit coupling, whose lowering of a heavy atom would put deposition further downhill. No rate or simulation uses it. Against the tabulated enthalpies of 12 reductions of gaseous halides and oxides by H₂, the mean absolute error was 0.46 eV (20% of the mean size) in ωB97M-V, 0.55 (23%) in ωB97M(2) and 0.35 (15%) in CCSD(T). So ωB97M-V missed our pass mark (0.5 eV and 15%). On the 26 reactions by which the slabs' methods were checked, the mean absolute error was 0.72 eV (21% of the mean size) in ωB97M-V, 0.85 (25%) in ωB97M(2) and 0.32 (9.4%) in CCSD(T). On the 3 that burn ligands, the mean absolute error was 1.68 eV (2.7% of the mean size) in ωB97M-V, 1.68 (2.7%) in ωB97M(2) and 0.32 (2.1%) in CCSD(T) (on the 1 that gave a value). No scored case had Rh or Ir.", "enthalpy_at_25_°C_eV": {"CCSD(T)": 13.84, "ωB97M-V": 14.68, "ωB97M(2)": 14.62}}}, "doses": [{"dose": "Mo(N(CH3)2)4", "sum": "Mo(N(CH3)2)4(g) → Mo(s) + 12 H2(g) + 4 C2* + 4 N*", "steps": [{"step": "Mo(N(CH3)2)4(g) → Mo(N(CH3)2)4*", "rev-vdW-DF2": [-3.58, 0.0, 3.7, 3.6, 3.6], "r²SCAN+rVV10": [-4.0, 0.0, 3.7, 3.6, 3.6], "optB88-vdW": [-3.58, 0.0, 3.7, 3.6, 3.6], "RPBE": [-0.41, 0.0, -1.1, -1.6, -2.0]}, {"step": "Mo(N(CH3)2)4* → Mo(N(CH3)2)3* + N(CH3)2*", "rev-vdW-DF2": [-3.11, 0.01, 12.4, 12.4, 12.5], "r²SCAN+rVV10": [-3.28, 0.02, 12.3, 12.4, 12.4], "optB88-vdW": [-3.07, 0.0, 12.5, 12.6, 12.6], "RPBE": [-3.34, 0.0, 12.9, 12.9, 12.8], "bonds_at_the_saddle": "Mo–N 2.57 Å", "log10_prefactor": 12.6}, {"step": "Mo(N(CH3)2)3* → Mo(N(CH3)2)2* + N(CH3)2*", "rev-vdW-DF2": [-0.51, 0.08, 12.1, 12.3, 12.3], "r²SCAN+rVV10": [-0.63, 0.09, 12.0, 12.1, 12.3], "optB88-vdW": [-0.45, 0.07, 12.2, 12.4, 12.4], "RPBE": [-0.52, 0.0, 13.0, 13.0, 13.0], "bonds_at_the_saddle": "Mo–N 2.74 Å", "log10_prefactor": 13.0}, {"step": "Mo(N(CH3)2)2* → Mo(CH3NCH2)(N(CH3)2)* + H*", "rev-vdW-DF2": [-0.17, 0.47, 9.4, 10.0, 10.5], "r²SCAN+rVV10": [-0.28, 0.49, 9.1, 9.8, 10.3], "optB88-vdW": [-0.06, 0.55, 8.6, 9.3, 9.9], "RPBE": [0.01, 0.57, 8.3, 9.1, 9.7], "bonds_at_the_saddle": "C–H 1.57 Å", "log10_prefactor": 14.1}, {"step": "Mo(CH3NCH2)(N(CH3)2)* → Mo(N(CH3)2)* + CH3NCH2*", "rev-vdW-DF2": [-0.05, 0.63, 6.5, 7.7, 8.6], "r²SCAN+rVV10": [-0.04, 0.69, 5.9, 7.2, 8.2], "optB88-vdW": [-0.08, 0.55, 7.3, 8.4, 9.2], "RPBE": [-0.04, 0.48, 8.2, 9.1, 9.8], "bonds_at_the_saddle": "Mo–N 2.76 Å", "log10_prefactor": 13.3}, {"step": "Mo(N(CH3)2)* → Mo(CH3NCH2)* + H*", "rev-vdW-DF2": [-0.02, 0.55, 8.1, 8.9, 9.5], "r²SCAN+rVV10": [-0.1, 0.54, 8.2, 9.0, 9.6], "optB88-vdW": [0.04, 0.63, 7.2, 8.2, 8.9], "RPBE": [0.2, 0.62, 7.4, 8.3, 9.0], "bonds_at_the_saddle": "C–H 1.56 Å", "log10_prefactor": 13.8}, {"step": "Mo(CH3NCH2)* → Mo* + CH3NCH2*", "rev-vdW-DF2": [-0.06, 0.65, 6.1, 7.4, 8.3], "r²SCAN+rVV10": [-0.03, 0.71, 5.5, 6.8, 7.8], "optB88-vdW": [-0.06, 0.61, 6.5, 7.7, 8.5], "RPBE": [0.01, 0.52, 7.5, 8.5, 9.2], "bonds_at_the_saddle": "Mo–N 2.76 Å", "log10_prefactor": 13.1}, {"step": "N(CH3)2* → CH3NCH2* + H*", "times": "2", "rev-vdW-DF2": [-0.3, 0.61, 7.2, 8.2, 8.8], "r²SCAN+rVV10": [-0.33, 0.66, 6.7, 7.7, 8.5], "optB88-vdW": [-0.26, 0.68, 6.5, 7.6, 8.4], "RPBE": [-0.24, 0.64, 6.9, 7.9, 8.6], "bonds_at_the_saddle": "C–H 1.55 Å", "log10_prefactor": 13.6}, {"step": "CH3NCH2* → CH3NCH* + H*", "times": "4", "rev-vdW-DF2": [-0.12, 0.51, 9.1, 9.9, 10.4], "r²SCAN+rVV10": [-0.21, 0.52, 9.0, 9.8, 10.3], "optB88-vdW": [-0.04, 0.55, 8.7, 9.5, 10.1], "RPBE": [0.03, 0.49, 9.3, 10.1, 10.5], "bonds_at_the_saddle": "C–H 1.62 Å", "log10_prefactor": 14.3}, {"step": "CH3NCH* → CH3NC* + H*", "times": "4", "rev-vdW-DF2": [-0.39, 0.32, 10.4, 10.8, 11.1], "r²SCAN+rVV10": [-0.42, 0.34, 10.2, 10.7, 11.0], "optB88-vdW": [-0.38, 0.37, 9.9, 10.4, 10.8], "RPBE": [-0.42, 0.34, 10.2, 10.7, 11.0], "bonds_at_the_saddle": "C–H 1.44 Å", "log10_prefactor": 13.7}, {"step": "CH3NC* → CH2NC* + H*", "times": "4", "rev-vdW-DF2": [-0.07, 0.69, 6.4, 7.5, 8.2], "r²SCAN+rVV10": [-0.15, 0.68, 6.6, 7.6, 8.3], "optB88-vdW": [-0.03, 0.78, 5.5, 6.7, 7.6], "RPBE": [0.06, 0.85, 4.8, 6.1, 7.1], "bonds_at_the_saddle": "C–H 1.49 Å", "log10_prefactor": 13.6}, {"step": "CH2NC* → CHNC* + H*", "times": "4", "rev-vdW-DF2": [-0.32, 0.39, 10.1, 10.6, 10.9], "r²SCAN+rVV10": [-0.38, 0.38, 10.1, 10.6, 11.0], "optB88-vdW": [-0.3, 0.44, 9.6, 10.1, 10.6], "RPBE": [-0.4, 0.35, 10.5, 10.9, 11.2], "bonds_at_the_saddle": "C–H 1.51 Å", "log10_prefactor": 14.0}, {"step": "CHNC* → CN* + CH*", "times": "4", "rev-vdW-DF2": [-0.98, 0.66, 6.6, 7.7, 8.6], "r²SCAN+rVV10": [-1.08, 0.63, 6.9, 8.0, 8.8], "optB88-vdW": [-0.92, 0.7, 6.1, 7.3, 8.2], "RPBE": [-0.73, 0.83, 4.8, 6.2, 7.3], "bonds_at_the_saddle": "N–C 1.79 Å", "log10_prefactor": 13.5}, {"step": "CN* → C* + N*", "times": "4", "rev-vdW-DF2": [-0.18, 0.78, 5.0, 6.4, 7.4], "r²SCAN+rVV10": [-0.16, 0.86, 4.1, 5.7, 6.8], "optB88-vdW": [-0.2, 0.79, 5.0, 6.4, 7.4], "RPBE": [-0.17, 0.79, 4.9, 6.3, 7.3], "bonds_at_the_saddle": "C–N 1.98 Å", "log10_prefactor": 13.3}, {"step": "CH* → C* + H*", "times": "4", "rev-vdW-DF2": [0.03, 0.78, 6.3, 7.5, 8.4], "r²SCAN+rVV10": [-0.04, 0.78, 6.2, 7.5, 8.4], "optB88-vdW": [0.02, 0.84, 5.6, 7.0, 7.9], "RPBE": [0.0, 0.78, 6.3, 7.5, 8.4], "bonds_at_the_saddle": "C–H 1.49 Å", "log10_prefactor": 14.4}, {"step": "2 C* → C2*", "times": "4", "rev-vdW-DF2": [-0.78, 1.27, -0.8, 1.6, 3.3], "r²SCAN+rVV10": [-0.82, 1.28, -0.8, 1.6, 3.2], "optB88-vdW": [-0.76, 1.18, 0.2, 2.4, 4.0], "RPBE": [-0.76, 1.16, 0.5, 2.6, 4.2], "bonds_at_the_saddle": "C–C 3.21 Å", "log10_prefactor": 12.8}, {"step": "2 H* → H2*", "times": "12", "rev-vdW-DF2": [0.9, 1.0, 2.9, 4.7, 6.0], "r²SCAN+rVV10": [1.05, 1.12, 1.6, 3.7, 5.1], "optB88-vdW": [0.91, 1.03, 2.6, 4.5, 5.8], "RPBE": [0.9, 1.0, 2.9, 4.7, 6.0], "bonds_at_the_saddle": "H–H 1.21 Å", "log10_prefactor": 13.5}, {"step": "H2* → H2(g)", "times": "12", "rev-vdW-DF2": [0.22, 0.22, 12.4, 12.7, 12.9], "r²SCAN+rVV10": [0.3, 0.3, 11.6, 12.0, 12.3], "optB88-vdW": [0.19, 0.19, 12.8, 13.0, 13.1], "RPBE": [0.03, 0.03, 13.0, 13.1, 13.1], "log10_prefactor": 14.7}, {"step": "Mo* → Mo(s)", "reaction_energy_eV": {"rev-vdW-DF2": -0.21, "r²SCAN+rVV10": -0.24, "optB88-vdW": -0.19, "RPBE": -0.17}}]}, {"dose": "CH3OH", "sum": "4 CH3OH(g) + 4 C2* + 4 N* → 4 HCN(g) + 4 CO(g) + 4 CH3(g)", "steps": [{"step": "CH3OH(g) → CH3OH*", "times": "4", "rev-vdW-DF2": [-0.91, 0.0, 5.2, 5.1, 5.1], "r²SCAN+rVV10": [-1.03, 0.0, 5.2, 5.1, 5.1], "optB88-vdW": [-0.93, 0.0, 5.2, 5.1, 5.1], "RPBE": [-0.39, 0.0, 5.2, 5.1, 4.9]}, {"step": "CH3OH* → CH3O* + H*", "times": "4", "rev-vdW-DF2": [-1.11, 0.43, 10.4, 10.8, 11.2], "r²SCAN+rVV10": [-1.26, 0.49, 9.7, 10.3, 10.7], "optB88-vdW": [-1.16, 0.43, 10.3, 10.8, 11.1], "RPBE": [-0.92, 0.54, 9.2, 9.9, 10.4], "bonds_at_the_saddle": "O–H 1.31 Å", "log10_prefactor": 14.6}, {"step": "CH3O* → CH3* + O*", "times": "4", "rev-vdW-DF2": [-1.02, 1.23, 0.7, 2.8, 4.3], "r²SCAN+rVV10": [-1.13, 1.37, -0.8, 1.6, 3.3], "optB88-vdW": [-0.97, 1.27, 0.3, 2.5, 4.0], "RPBE": [-0.76, 1.34, -0.5, 1.8, 3.5], "bonds_at_the_saddle": "C–O 1.93 Å", "log10_prefactor": 13.6}, {"step": "C2* → 2 C*", "times": "4", "rev-vdW-DF2": [0.78, 2.05, -8.8, -5.0, -2.3], "r²SCAN+rVV10": [0.82, 2.1, -9.3, -5.4, -2.7], "optB88-vdW": [0.76, 1.94, -7.6, -4.0, -1.5], "RPBE": [0.76, 1.92, -7.4, -3.8, -1.3], "bonds_at_the_saddle": "C–C 3.21 Å", "log10_prefactor": 13.1}, {"step": "CH3* → CH3(g)", "times": "4", "rev-vdW-DF2": [2.44, 2.44, -8.8, -4.5, -1.4], "r²SCAN+rVV10": [2.43, 2.43, -8.7, -4.4, -1.3], "optB88-vdW": [2.38, 2.38, -8.2, -3.9, -1.0], "RPBE": [1.88, 1.88, -2.9, 0.5, 2.8], "log10_prefactor": 17.0}, {"step": "C* + N* → CN*", "times": "4", "rev-vdW-DF2": [0.18, 0.96, 3.0, 4.8, 6.1], "r²SCAN+rVV10": [0.16, 1.02, 2.4, 4.3, 5.6], "optB88-vdW": [0.2, 0.99, 2.7, 4.5, 5.8], "RPBE": [0.17, 0.96, 3.0, 4.8, 6.0], "bonds_at_the_saddle": "C–N 1.98 Å", "log10_prefactor": 13.2}, {"step": "CN* + H* → HCN*", "times": "4", "rev-vdW-DF2": [0.33, 0.73, 5.0, 6.4, 7.4], "r²SCAN+rVV10": [0.4, 0.79, 4.4, 5.9, 7.0], "optB88-vdW": [0.34, 0.79, 4.5, 6.0, 7.0], "RPBE": [0.37, 0.77, 4.6, 6.1, 7.1], "bonds_at_the_saddle": "C–H 1.48 Å", "log10_prefactor": 12.9}, {"step": "HCN* → HCN(g)", "times": "4", "rev-vdW-DF2": [2.85, 2.85, -13.3, -8.0, -4.4], "r²SCAN+rVV10": [3.1, 3.1, -16.0, -10.2, -6.2], "optB88-vdW": [2.64, 2.64, -11.1, -6.2, -2.8], "RPBE": [1.91, 1.91, -3.3, 0.2, 2.7], "log10_prefactor": 17.0}, {"step": "C* + O* → CO*", "times": "4", "rev-vdW-DF2": [0.9, 1.55, -2.9, -0.1, 1.9], "r²SCAN+rVV10": [0.99, 1.65, -4.0, -1.0, 1.2], "optB88-vdW": [0.9, 1.55, -3.0, -0.1, 1.9], "RPBE": [0.62, 1.44, -1.8, 0.8, 2.7], "bonds_at_the_saddle": "C–O 1.76 Å", "log10_prefactor": 13.5}, {"step": "CO* → CO(g)", "times": "4", "rev-vdW-DF2": [2.03, 2.03, -5.0, -1.3, 1.3], "r²SCAN+rVV10": [2.18, 2.18, -6.6, -2.6, 0.1], "optB88-vdW": [1.92, 1.92, -3.8, -0.3, 2.1], "RPBE": [1.42, 1.42, 1.5, 4.0, 5.8], "log10_prefactor": 16.6}]}]}, "competing_reactions": {"fastest_steps_of_each_reactant_and_ligand": {"Mo(N(CH3)2)4*": [{"step": "Mo(N(CH3)2)4* → Mo(N(CH3)2)3* + N(CH3)2*", "values": "as above"}, {"step": "Mo(N(CH3)2)4* → Mo(CH3NCH2)(N(CH3)2)3* + H*", "rev-vdW-DF2": [-1.06, 0.31, 11.3, 11.5, 11.7], "r²SCAN+rVV10": [-1.22, 0.33, 11.1, 11.4, 11.5], "optB88-vdW": [-0.95, 0.33, 11.2, 11.4, 11.6], "RPBE": [-0.78, 0.28, 11.7, 11.8, 11.9], "bonds_at_the_saddle": "C–H 1.52 Å", "log10_prefactor": 14.3}, {"step": "Mo(N(CH3)2)4* → Mo(N(CH3)2)4(g)", "rev-vdW-DF2": [3.58, 3.58, -16.0, -9.5, -4.9], "r²SCAN+rVV10": [4.0, 4.0, -20.5, -13.2, -8.1], "optB88-vdW": [3.58, 3.58, -16.0, -9.5, -4.9], "RPBE": [0.41, 0.41, 13.0, 13.1, 13.1], "log10_prefactor": 22.0}], "CH3OH*": [{"step": "CH3OH* → CH3O* + H*", "values": "as above"}, {"step": "N(CH3)2* + CH3OH* → HN(CH3)2* + CH3O*", "rev-vdW-DF2": [-0.5, 0.28, 9.5, 10.0, 10.4], "r²SCAN+rVV10": [-0.49, 0.4, 8.3, 9.0, 9.5], "optB88-vdW": [-0.57, 0.2, 10.3, 10.7, 11.0], "RPBE": [-0.67, 0.08, 11.6, 11.8, 11.9], "bonds_at_the_saddle": "O–H 1.05 Å, N–H 1.69 Å", "log10_prefactor": 12.5}, {"step": "CH3OH* → CH3OH(g)", "rev-vdW-DF2": [0.91, 0.91, 6.9, 8.4, 9.4], "r²SCAN+rVV10": [1.03, 1.03, 5.5, 7.3, 8.5], "optB88-vdW": [0.93, 0.93, 6.6, 8.2, 9.2], "RPBE": [0.39, 0.39, 12.4, 12.9, 13.1], "log10_prefactor": 16.3}], "N(CH3)2*": [{"step": "N(CH3)2* + CH3OH* → HN(CH3)2* + CH3O*", "values": "as above"}, {"step": "N(CH3)2* → CH3NCH2* + H*", "values": "as above"}]}, "the_precursor_alone": {"about": "One dose and purge of the precursor on the clean face at 400 °C, in rev-vdW-DF2's simulation.", "gases_given_off_less_taken_up_per_nm2": {"H2(g)": 17, "N2(g)": 2.8, "Mo(N(CH3)2)4(g)": -1.5, "CH3NCH2(g)": 0.35}, "left_on_each_nm2": {"C2*": 5.7, "Mo*": 0.97, "N*": 0.13, "C*": 0.051}, "one_of_its_routes": "Mo(N(CH3)2)4(g) → Mo(s) + 12 H2(g) + 2 N2(g) + 4 C2*", "steps": [{"step": "Mo(N(CH3)2)4(g) → Mo(N(CH3)2)4*", "values": "as above"}, {"step": "Mo(N(CH3)2)4* → Mo(N(CH3)2)3* + N(CH3)2*", "values": "as above"}, {"step": "Mo(N(CH3)2)3* → Mo(N(CH3)2)2* + N(CH3)2*", "values": "as above"}, {"step": "Mo(N(CH3)2)2* → Mo(CH3NCH2)(N(CH3)2)* + H*", "values": "as above"}, {"step": "Mo(CH3NCH2)(N(CH3)2)* → Mo(N(CH3)2)* + CH3NCH2*", "values": "as above"}, {"step": "Mo(N(CH3)2)* → Mo(CH3NCH2)* + H*", "values": "as above"}, {"step": "Mo(CH3NCH2)* → Mo* + CH3NCH2*", "values": "as above"}, {"step": "N(CH3)2* → CH3NCH2* + H*", "times": "2", "values": "as above"}, {"step": "CH3NCH2* → CH3NCH* + H*", "times": "4", "values": "as above"}, {"step": "CH3NCH* → CH3NC* + H*", "times": "4", "values": "as above"}, {"step": "CH3NC* → CH2NC* + H*", "times": "4", "values": "as above"}, {"step": "CH2NC* → CHNC* + H*", "times": "4", "values": "as above"}, {"step": "CHNC* → CN* + CH*", "times": "4", "values": "as above"}, {"step": "CN* → C* + N*", "times": "4", "values": "as above"}, {"step": "CH* → C* + H*", "times": "4", "values": "as above"}, {"step": "2 C* → C2*", "times": "4", "values": "as above"}, {"step": "2 H* → H2*", "times": "12", "values": "as above"}, {"step": "H2* → H2(g)", "times": "12", "values": "as above"}, {"step": "2 N* → N2*", "times": "2", "rev-vdW-DF2": [1.75, 1.91, -6.9, -3.4, -0.9], "r²SCAN+rVV10": [1.78, 1.98, -7.8, -4.1, -1.5], "optB88-vdW": [1.78, 1.94, -7.2, -3.7, -1.1], "RPBE": [1.71, 1.89, -6.8, -3.3, -0.8], "bonds_at_the_saddle": "N–N 1.68 Å", "log10_prefactor": 13.3}, {"step": "N2* → N2(g)", "times": "2", "rev-vdW-DF2": [1.41, 1.41, 1.6, 4.1, 5.9], "r²SCAN+rVV10": [1.54, 1.54, 0.1, 2.9, 4.9], "optB88-vdW": [1.26, 1.26, 3.2, 5.4, 7.0], "RPBE": [0.43, 0.43, 12.0, 12.7, 13.1], "log10_prefactor": 16.5}, {"step": "Mo* → Mo(s)", "values": "as above"}]}, "by_thermodynamics": {"about": "Each reactant's most favourable overall reaction by itself or with the film, whatever its rate, among the calculated solids and this network's gases, by rev-vdW-DF2's free energy at 300 °C.", "Mo(N(CH3)2)4": {"reaction": "23 Mo(s) + Mo(N(CH3)2)4(g) → 8 Mo2C(s) + 4 Mo2N(s) + 12 H2(g)", "electronic energy, and free energy at 200, 300 and 400 °C with each gas at 1 bar, in eV": {"rev-vdW-DF2": [-6.61, -15.47, -16.73, -18.03], "r²SCAN+rVV10": [-4.98, -13.84, -15.09, -16.4], "optB88-vdW": [-6.14, -14.99, -16.25, -17.55], "RPBE": [-2.38, -11.24, -12.49, -13.79]}, "agreement": "The functionals agree on the sign at 300 °C, where they differ by up to 4.24 eV, or 28% of its mean size."}, "CH3OH": {"reaction": "5/2 Mo(s) + CH3OH(g) → Mo2C(s) + 1/2 MoO2(s) + 2 H2(g)", "electronic energy, and free energy at 200, 300 and 400 °C with each gas at 1 bar, in eV": {"rev-vdW-DF2": [-1.41, -2.13, -2.19, -2.26], "r²SCAN+rVV10": [-1.32, -2.03, -2.09, -2.16], "optB88-vdW": [-1.53, -2.25, -2.31, -2.38], "RPBE": [-0.63, -1.35, -1.41, -1.48]}, "agreement": "The functionals agree on the sign at 300 °C, where they differ by up to 0.90 eV, or 45% of its mean size."}}, "decomposition_in_the_gas": {"method": "Single points in Gaussian bases in our DFT code, on PBE0-D3(BJ) structures, for the single steps that a search with the learned potential OrbMol-v2 found likeliest. Saddles have transition-state theory's rates, and bonds that break without one a ceiling, from rejoining at every collision. The rates are for 10 Pa of the vapour in 100 Pa of N2, and are forward ones alone, so less is lost where the products rejoin. Surfaces, chains and routes of several steps aren't counted, and can be far faster. Against 5 measured rates of silanes' and aluminium alkyls' eliminations at high pressure, the rates were off by a mean factor of 18.1 in ωB97M-V, 19.8 in PBE0-D3(BJ) and 86.0 in r²SCAN-D4. As free-energy barriers, in ωB97M-V, 8 differences between them of over 0.2 eV (0.68 on average) were 29% off, and 100% had the right sign. So ωB97M-V missed our pass mark (tenfold, with differences under 50% off and 85% right in sign). No transition metal's rate was checked, nor the slowing at low pressure. These rates aren't in the simulation.", "Mo(N(CH3)2)4": {"fastest_at_400_°C": "Mo(N(CH3)2)4 → Mo(N(CH3)2)3(CH3N) + CH3", "log10 of a ceiling on the calculated channels' forward rate per second at 200, 300 and 400 °C": {"ωB97M-V": [-1.0, 2.5, 5.1], "PBE0-D3(BJ)": [0.7, 4.1, 6.2], "r²SCAN-D4": [4.8, 6.6, 6.8], "ωB97M(2)": [0.7, 4.1, 6.2]}}, "CH3OH": {"fastest_at_400_°C": "CH3OH → CH3 + OH", "log10 of a ceiling on the calculated channels' forward rate per second at 200, 300 and 400 °C": {"ωB97M-V": [-27.2, -20.1, -15.0], "PBE0-D3(BJ)": [-26.3, -19.3, -14.4], "r²SCAN-D4": [-24.5, -17.9, -13.2], "ωB97M(2)": [-27.5, -20.3, -15.2], "CCSD(T)": [-26.8, -19.7, -14.8]}}}}, "simulated_growth": {"about": "Simulated every 25 °C. Growth is the metal's atoms a nm² in the last cycle, and counts from 0.15. It's unlimited, as in chemical vapour deposition, if it's over 30 or if a dose of the precursor by itself still deposits over a quarter as much after 200 to 1,900 s of it, on the shared steps, which lack any traps or routes that this cycle's add. That deposit may then still be changing, by tenfold or more. What one reactant deposits otherwise is named at about that share, and etching is a net loss of the metal. Such rates assume an endless supply of gas. Self-limited growth needn't be saturated, since the cycle may clear the residues that stop a reactant by itself. A window is where growth is self-limited, the metal's share of the deposit is within 9 at.% of the film's, the precursor doesn't go on depositing with its residues, and no foreign solid is named. One is named only if it's favoured at the end of every dose (in unlimited growth, of the precursor's), among the elements and the incomplete set of compounds, nearly all binary, that were calculated. The face also has to hold over one atom a nm² of each of its foreign elements, even if only in whole ligands, so a solid may be favoured within a window too. Of several, the one that gains most for each of its atoms is named, though another may be more stable. All four functionals put every checked deposition from a halide, a carbonyl or RuO4 too far uphill, by about half of its enthalpy's mean size, so a lack of growth, or etching, may be false even where they agree.", "doubt": "The precursor's carbon has no sink in the model's main runs, so any that stays shuts the face, and limits the growth by assumption. A lack of deposition by the precursor alone, or a window's upper end, is therefore no sign that it's stable. In the other limit, if its carbon can also become graphite with no barrier, which may be too easy, the precursor alone first goes on depositing at 225 °C in rev-vdW-DF2. Only bare C atoms and chains become graphite, so any other fragments can jam the face, and delay that by over 100 K.", "rev-vdW-DF2": {"outcomes": {"50 to 550 °C": "no growth of Mo, with solid C favoured", "575 to 650 °C": "no growth of Mo, with solid MoC favoured"}, "°C": [100, 150, 200, 250, 300, 350, 400], "Mo in a cycle": [0, 0, 0, 0, 0, 0, 0], "Mo from the precursor alone, with no sink for its carbon": [0, 0, 0.0052, 0.016, 0.0051, 0, 0], "Mo from the precursor alone, if its residues can form solids, and its carbon graphite, with no barrier": [0.013, 0.007, 0.056, 0.54, 3.3, 11, 14], "C left in broken ligands by its first dose": [9.5, 8.7, 7.9, 7.2, 7.8, 10, 11], "at_400_°C_where_the_cycles_give_no_growth": {"left_on_each_nm2": {"C2*": 6.0, "Mo*": 0.97, "O*": 0.57}}}, "r²SCAN+rVV10": {"outcomes": {"50 to 625 °C": "no growth of Mo, with solid C favoured", "650 °C": "no growth of Mo, with solid MoC favoured"}, "°C": [100, 150, 200, 250, 300, 350, 400], "Mo in a cycle": [0, 0, 0, 0, 0, 0, 0], "Mo from the precursor alone, with no sink for its carbon": [0, 0, 0, 0, 0.0067, 0, 0], "Mo from the precursor alone, if its residues can form solids, and its carbon graphite, with no barrier": [0.023, 0.0077, 0.015, 0.21, 1.6, 6.7, 12], "C left in broken ligands by its first dose": [8.6, 8.6, 8.4, 7.8, 8.0, 9.1, 11], "at_400_°C_where_the_cycles_give_no_growth": {"left_on_each_nm2": {"C2*": 6.0, "O*": 1.0, "Mo*": 0.56}}}, "optB88-vdW": {"outcomes": {"50 to 525 °C": "no growth of Mo, with solid C favoured", "550 to 650 °C": "no growth of Mo, with solid MoC favoured"}, "°C": [100, 150, 200, 250, 300, 350, 400], "Mo in a cycle": [0, 0, 0, 0, 0, 0, 0], "Mo from the precursor alone, with no sink for its carbon": [0, 0, 0, 0.028, 0.012, 0, 0], "Mo from the precursor alone, if its residues can form solids, and its carbon graphite, with no barrier": [0.049, 0.044, 0.053, 0.33, 1.7, 9.3, 42], "C left in broken ligands by its first dose": [9.7, 9.0, 8.7, 7.3, 7.7, 9.5, 11], "at_400_°C_where_the_cycles_give_no_growth": {"left_on_each_nm2": {"C2*": 6.5, "O*": 1.9, "Mo*": 1.2}}}, "RPBE": {"outcomes": {"50 to 75 °C": "no growth of Mo, with solid C favoured", "100 °C": "no growth of Mo, with solid Mo2C favoured", "125 to 175 °C": "no growth of Mo, with solid C favoured", "200 to 650 °C": "no growth of Mo, with solid Mo2C favoured"}, "°C": [100, 150, 200, 250, 300, 350, 400], "Mo in a cycle": [0, 0, 0, 0, 0, 0, 0], "Mo from the precursor alone, with no sink for its carbon": [0, 0, 0, 0, 0, 0, 0], "Mo from the precursor alone, if its residues can form solids, and its carbon graphite, with no barrier": [0, 0, 0, 0, 0, 0, 0], "C left in broken ligands by its first dose": [3.7, 2.8, 2.1, 1.5, 1.1, 0.78, 0.59], "at_400_°C_where_the_cycles_give_no_growth": {"left_on_each_nm2": {"O*": 8.1, "C2*": 5.5, "Mo*": 1.9, "C*": 0.38}, "most_limiting_step": "Mo(N(CH3)2)4* → Mo(N(CH3)2)3* + N(CH3)2*, in the dose and purge of Mo(N(CH3)2)4. Its barrier on the bare face is 0.00 eV. Made ten times faster both ways, it raises the growth a few cycles later from 0.00019 to 0.0004, the most of 11 tried that pile up no residue. Over the last 20 of 200 more cycles the mean growth is 0.00035 with that haste, and 0.00017 without."}}, "rev-vdW-DF2, if every adsorbate crowds every other": {"50 to 150 °C": "no growth of Mo, with solid C favoured", "175 to 650 °C": "no growth of Mo, with solid MoC favoured; the precursor by itself deposits more if its residues can form MoC"}}, "one_simulated_cycle": {"about": "Cycle 100 of rev-vdW-DF2's simulation at 400 °C, on each nm². Only the largest amounts are given.", "doses": [{"dose": "Mo(N(CH3)2)4", "gases_given_off_less_taken_up": {}, "left_after_its_purge": {"C2*": 6.0, "Mo*": 0.97, "O*": 0.56}}, {"dose": "CH3OH", "gases_given_off_less_taken_up": {"H2(g)": 0.66, "CH3OH(g)": -0.66, "HCHO(g)": 0.65}, "left_after_its_purge": {"C2*": 6.0, "Mo*": 0.97, "O*": 0.57}}]}, "simulated_window_up_to_400_°C": {"rev-vdW-DF2": "none", "r²SCAN+rVV10": "none", "optB88-vdW": "none", "RPBE": "none", "agreement": "No functional has one.", "rev-vdW-DF2, if every adsorbate crowds every other": "none", "rev-vdW-DF2, if the steps whose tops weren't found have no barrier": "none"}}